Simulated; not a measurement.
{"formula": "BaPdGa", "space_group": "P2_13", "property": "optical response and colour of a metal", "method": {"name": "r²SCAN", "program": "dft", "known_error": "In our tests on 21 metals, its reflectance near 633 nm missed the measured one by 4 percentage points in the median, but by 19 to 28 in copper, TiN and AuAl₂, and in an earlier test by 38 in VN."}, "notes": ["The spectrum is that of independent particles, without local fields or spin–orbit coupling. The free electrons' damping isn't calculated, but taken as 0.1 eV. The transitions between bands are smeared by 0.1 eV, and their lifetimes, which would smooth peaks and dips, are left out.", "A reflectance is a flat surface's at normal incidence, and the colour is that of its mirror reflection in daylight. They and ε are means over polarisations. The film is free-standing and has that mean ε, and the sunlight is AM1.5G. The sphere is far smaller than the wavelength, and a value for a range is a mean over photon energy.", "The lowest plasmon is taken as the first energy at which ε₁ rises through zero with an ε₂ under 2, or under 5 if that zero is sharp. The strongest peak of energy loss can lie far higher. Over 8 eV ε₁ often grazes zero, so the plasmon can be many eV wide, and another zero could have counted. Its energy hasn't been tested against measurement."], "values": {"unscreened_plasma_energy_of_free_electrons_eV": 3.07, "lowest_plasmon_eV": 8.45, "interband_onset_eV": null, "reflectance_percent": {"450 nm": 43, "550 nm": 55, "633 nm": 52, "650 nm": 51}, "permittivity_at_633_nm": {"ε1": 2.5, "ε2": 21}, "interband_ε2": {"0.5 eV": 37, "0.75 eV": 17, "1 eV": 12, "1.25 eV": 15, "1.5 eV": 14, "2 eV": 21, "3 eV": 9.5, "5 eV": 3.2}, "colour_CIELAB": {"L*": 79, "a*": -5, "b*": 9, "C*": 10}, "sunlight_absorbed_by_an_opaque_piece_percent": 49, "daylight_through_a_10_nm_film_percent": 27, "absorption_of_a_small_sphere_in_water_um2_per_um3": {"400 to 700 nm": 22, "700 to 1350 nm": 7.5}, "mean_interband_ε2_from_800_to_2500_nm": 17}, "structure": {"cell": {"a": 6.892}, "sites": [["Ba", "4a", 0.0962, 0.0962, 0.0962], ["Pd", "4a", 0.8361, 0.8361, 0.8361], ["Ga", "4a", 0.4016, 0.4016, 0.4016]], "relaxed_in": "r²SCAN", "starting_structure": "a calculated one from the Alexandria database"}, "ground_state": {"method": "r²SCAN", "program": "dft", "energy_above_hull_meV_per_atom": 0, "magnetic_order": "none"}, "notes_on_the_results": {"notes": ["The mean ε₁ first rises through zero at 1.00 eV, but with an ε₂ of 13 that is too damped to count as a plasmon. The lowest zero that is sharp, or has little loss, is the plasmon at 8.45 eV.", "Up to 8 eV, the mean ε₂ of the transitions between bands has local peaks of 20 at 2.0 eV and 3.7 at 6.7 eV. It is already over 1 at 0.3 eV, the lowest energy that is looked at, so no onset is given. A clear window, in which it stays under 1 just above the plasmon, is looked for only where the plasmon lies under 5 eV.", "The absorption of a small sphere of it in water has no strong, clear peak between 0.5 and 5 eV, but rises to 121 μm² per μm³ by 5 eV. The sphere's plasmon needs ε₁ near −3.5 and a small ε₂."]}, "run_times": {"this_property": ["r²SCAN single point with independent-particle optics (12 atoms, 250 k-points, 214 bands, k·p interpolation between the k-points): 2.5 min on 4 vCPUs (AMD EPYC)."]}}